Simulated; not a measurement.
{"formula": "CrRhSe4", "space_group": "C2/m", "property": "band gap", "method": {"name": "HSE06, without phonons or spin–orbit coupling", "program": "dft", "known_error": "In our tests HSE06 left no gap in two magnets that are measured to have one of about 1 eV or more."}, "notes": ["The calculation keeps the crystal's symmetry, so it could miss a gap that needs orbitals or charges to order, or atoms to pair.", "The remaining notes are on the crystal's structure and ground state.", "Without a U, r²SCAN+rVV10 can turn an insulating sulfide or selenide with moments into a metal, as r²SCAN did GaV₄S₈ in our tests, though most such metals had no gap in HSE06 either.", "r²SCAN+rVV10 can give a metal moments that are too large, or that the real one lacks, and can choose the wrong order."], "structure": {"cell": {"a": 12.348, "b": 3.616, "c": 6.087, "beta": 118.94}, "sites": [["Cr", "2a", 0, 0, 0], ["Rh", "2d", 0, 0.5, 0.5], ["Se", "4i", 0.129, 0, 0.4663], ["Se", "4i", 0.3708, 0, 0.0349]], "relaxed_in": "r²SCAN+rVV10", "starting_structure": "a calculated one from the Alexandria database"}, "values": {"band_gap_eV": 0.0}, "ground_state": {"method": "r²SCAN+rVV10", "program": "dft", "energy_above_hull_meV_per_atom": 102, "band_gap_eV": 0.0, "magnetic_order": "antiferromagnetic"}, "run_times": {"this_property": ["HSE06 single point with band energies, 2 runs (12 atoms, 72 k-points, bands at 11 k-points, spin-polarised): 82 to 89 s each on 16 vCPUs (AMD EPYC).", "PBEsol+U single point, 6 runs (12 atoms, 12 k-points, spin-polarised): 7 to 8 s each on 4 vCPUs (AMD EPYC), summing to 47 s.", "PBEsol+U search for the lowest filling of the orbitals (12 atoms, 12 k-points, spin-polarised, light settings): 8 s on 4 vCPUs (AMD EPYC).", "Together these used 49 vCPU-minutes."]}}